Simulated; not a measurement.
{"formula": "MnF4", "space_group": "P2_1/c", "property": "band gap and magnetic moments under pressure", "method": {"name": "r²SCAN+U+rVV10 (U = 1.7 eV on Mn), from cells of slightly less and more volume with the shape and atoms relaxed, at 0 K", "program": "dft", "known_error": "In our tests of r²SCAN on nine mostly stiff crystals without moments, the gap's dE/d ln V was on average 1.0 eV from the measured one and its dE/dP 7 meV per GPa, though a soft crystal's error per GPa can be many times that, and those tests say nothing of a magnet's slopes."}, "notes": ["Its molecules, chains or layers are only weakly bound to one another, so the modulus, and any slope per GPa, is rough.", "The remaining notes are on the crystal's structure and ground state.", "In our tests on five chlorides and bromides, the gap in r²SCAN with a U was up to 1.5 eV too narrow. We have tested no fluoride, whose gap may be several eV too narrow.", "r²SCAN+U+rVV10 can choose the wrong magnetic order, or give one to a crystal that really has none."], "caution": "Some of these results are doubtful; see the notes after them.", "values": {"gap_slope_with_pressure_meV_per_GPa": -8.1, "gap_slope_with_log_volume_eV": 0.2, "least_direct_gap_slope_with_log_volume_eV": 0.17, "log_moment_slope_with_log_volume": 0.04, "hydrostatic_bulk_modulus_GPa": 25.2}, "structure": {"cell": {"a": 5.308, "b": 4.704, "c": 9.39, "beta": 93.54}, "sites": [["Mn", "4e", 0.1422, 0.0254, 0.3706], ["F", "4e", 0.0613, 0.207, 0.2003], ["F", "4e", 0.163, 0.6566, 0.0463], ["F", "4e", 0.2988, 0.1838, 0.9391], ["F", "4e", 0.402, 0.6344, 0.8087]], "relaxed_in": "r²SCAN+U+rVV10 (U = 1.7 eV on Mn)", "starting_structure": "a guess, made by putting other elements into another crystal's structure, and relaxing or resizing it with learned potentials"}, "ground_state": {"method": "r²SCAN+U+rVV10", "program": "dft", "energy_above_hull_meV_per_atom": 17, "band_gap_eV": 2.83, "magnetic_order": "antiferromagnetic"}, "notes_on_the_results": {"notes": ["With 2% less and more volume (steps of 0.02 in ln V), and the shape and atoms relaxed, in the same magnetic order, the pressure changes by +0.55 and −0.46 GPa, which is a bulk modulus of 25.2 GPa. Each 1% of volume changes a by 0.53%, b by 0.38% and c by 0.08%, and the angles too.", "The r²SCAN+U+rVV10 gap changes by −4 meV when squeezed and by +4 meV when stretched, so dE/d ln V is 0.20 eV and dE/dP is −8.1 meV per GPa.", "The least direct gap changes by −3 meV when squeezed and by +3 meV when stretched, so its dE/d ln V is 0.17 eV and its dE/dP is −6.7 meV per GPa.", "The integral of the spin density's size, which is 0.64 μB per atom, changes by −0.08% when squeezed and by +0.07% when stretched, so d ln m/d ln V is 0.04.", "A slope of under 1 eV in the volume is within the method's error, so even its sign is unsure.", "The remaining notes are on the crystal's structure and ground state.", "The crystal's relaxation moved far from the starting structure.", "The crystal lies 17 meV per atom above another structure of this formula, one from the Materials Project in space group I4_1/a."]}, "run_times": {"this_property": ["r²SCAN+U+rVV10 relaxation in a fixed cell, 7 runs (40 atoms, 80 k-points, spin-polarised): from 33 s (2 steps) to 76 s (5 steps) on 16 vCPUs (AMD EPYC), summing to 6.4 min.", "r²SCAN+U+rVV10 single point with band energies, 3 runs (40 atoms, 80 k-points, bands at 32 k-points, spin-polarised): 34 to 45 s each on 16 vCPUs (AMD EPYC), summing to 1.9 min.", "Together these used 2.2 vCPU-hours."]}}